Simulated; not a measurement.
{"step": "AlHCl* → AlH* + Cl*", "face": "Co(0001)", "about": "Part of a network of reactions for the thermal atomic layer deposition of Co on itself. The slab was cut from the crystal at rev-vdW-DF2's lattice (a = 2.478, c = 4.003 Å), and is 6.0 Å thick, with its lowest 50% of atoms held. It's a magnet in rev-vdW-DF2, with up to 1.7 μB on an atom, and the learned potentials that proposed its structures take no spin. In rev-vdW-DF2's tests of this slab with Cl, CO and an adatom, a finer k-mesh than the energies' moved an energy of adsorption by up to 0.02 eV (1.2%), a wider cell (where the site was the same) by 0.01 eV (0.7%), and more held layers by 0.02 eV (0.9%), where the percentages are of those energies' mean size. r²SCAN+rVV10 makes the clean slab a stronger magnet than rev-vdW-DF2 does (1.80 μB an atom against 1.67), and can stand apart on it: counted from CH₄ and H₂, it puts a C atom 0.67 eV higher, against at most 0.13 on the pure metals without spin.", "method": "Plane-wave PAW DFT in our DFT code. rev-vdW-DF2 made the structures and vibrations, from starts that learned potentials proposed, and r²SCAN+rVV10, optB88-vdW and RPBE are single points on those structures. optB88-vdW is close kin to rev-vdW-DF2, so their agreement shows little, and RPBE has no dispersion, so it binds large fragments too weakly. A star marks what is adsorbed. Each fragment is alone in its cell on a clean face, where a film that grows is crowded and rough. Energies are electronic, with no zero-point energy unless they say so. The slab is Co64, with its lowest 32 atoms held, in a cell of 0.85 nm² by 22.5 Å, with a dipole correction. Its k-mesh is 2×2 shifted for structures and 3×3 shifted for energies, which are extrapolated from a Gaussian smearing of 0.2 eV. Each energy had a search for lower electronic states. rev-vdW-DF2's also tested for a magnet, and the other methods have spin only where it found one. Wavenumbers are with the slab held still, so by the reduced mass the stretch of a bond to one of its atoms is too low, by up to about half where that atom is much the lighter. Reactants and products are each at their lowest found, and apart, from runs that aren't among those timed here. Atoms count as bonded within 1.22 times the sum of their covalent radii plus 0.1 Å, and hollows of different stacking aren't told apart.", "search": "The learned potential PET-MAD began 18 scans and 40 guesses with the bonds half made, and refined the lowest, which it also tried at 24 other places. Another learned potential climbed from 32 copies of the lowest tops. DFT tried 3 of the lowest paths, and a lower one may exist. Moves between sites and conformers are taken to be faster than the step. One calculator jumped between all these structures, which is the likely cause of any warning on its trajectory's energy.", "known_errors": ["Against 15 barriers of small molecules on Ru, Rh, Ir and NiAl, derived from measurements (three are those of functionals that match molecular beams, one of them RPBE), the mean absolute error was 0.41 eV (46% of the mean size) in rev-vdW-DF2, 0.50 (55%) in r²SCAN+rVV10, 0.35 (39%) in optB88-vdW and 0.16 (18%) in RPBE. On average rev-vdW-DF2 put the 7 from the gas 0.56 eV (77%) too low, the 5 splittings on the surface 0.29 eV (31%) too low and the 3 recombinations 0.28 eV (22%) too high. In rev-vdW-DF2, 29 differences between them of over 0.2 eV (0.87 on average) were 58% off, and 86% had the right sign. So rev-vdW-DF2 missed our pass mark (0.2 eV and 25%, with differences under 50% off and 85% right in sign). RPBE met it. Trends between faces are barely tested. No measured case had a halogen, a precursor or a large ligand, or was on Mo or a silicide.", "In all 26 whole reactions that were checked against tabulated enthalpies (of metal halides, carbonyls and RuO₄), all four methods put the way from the gaseous precursor to the film too far uphill, by a mean 1.6 to 1.9 eV a molecule (47% to 57% of the mean size). Their spread doesn't show this error, and how it's shared among the steps is unknown.", "A random 162 steps were searched again on PET-MAD alone, about three times as hard and from another seed. In rev-vdW-DF2 its top was over 0.1 eV lower (about 14% of a typical barrier) in 24, and that much higher in 11. Only 10 of the lower ones were converged saddles that lead to the products, and those were at most 0.5 eV lower.", "As a test of the program alone, VASP made r²SCAN+rVV10 single points on the same structures for 1099 steps of smaller fragments without spin. Its barriers differed from our DFT code's by a mean 0.004 eV (0.6% of their mean size), and by at most 0.03."], "outcome": "The top is a saddle that was converged on DFT's forces, with a negative curvature along its mode. DFT relaxations from its two sides gave the structures before and after it. Those could stop at 0.05 eV/Å, so either may be a shelf and no true minimum. The saddle's mode hardly changes the reacting Al–Cl distance, so it's mainly another motion, such as a turn, a slide or an approach to the slab.", "top_above_the_reactants_eV": {"rev-vdW-DF2": 0.0, "r²SCAN+rVV10": 0.06, "optB88-vdW": 0.01, "RPBE": 0.03, "range": "0.06 eV, of values near zero (0.06 eV without RPBE)"}, "reaction_energy_eV": {"rev-vdW-DF2": -0.28, "r²SCAN+rVV10": -0.38, "optB88-vdW": -0.22, "RPBE": -0.16, "range": "0.22 eV, 85% of their mean size (0.16 eV without RPBE)", "signs": "agree"}, "rates": {"about": "By transition-state theory, at kT/h over the highest in free energy of the top and the two sides, with no tunnelling, diffusion or count of equivalent paths. Where two fragments meet, a constant is per site, and is to be multiplied by both coverages. The adsorbate's atoms vibrate harmonically on a rigid slab, with imaginary modes and those under 50 cm⁻¹ raised to that, which understates the entropy of what is loosely bound.", "°C": [200, 300, 400], "forward": {"rev-vdW-DF2_zero_point_change_to_the_top_eV": -0.01, "rev-vdW-DF2_prefactor_over_the_top_at_300_°C_per_s": "1.5e+12", "log10_rate_constant_per_s": {"rev-vdW-DF2": [12.2, 12.2, 12.2], "r²SCAN+rVV10": [11.6, 11.7, 11.8], "optB88-vdW": [12.1, 12.1, 12.1], "RPBE": [11.9, 12.0, 12.0], "range": [0.6, 0.5, 0.4], "range_without_RPBE": [0.6, 0.5, 0.4]}}, "backward": {"rev-vdW-DF2_zero_point_change_to_the_top_eV": 0.0, "rev-vdW-DF2_prefactor_over_the_top_at_300_°C_per_s": "5.1e+12", "log10_rate_constant_per_s": {"rev-vdW-DF2": [9.8, 10.3, 10.6], "r²SCAN+rVV10": [8.1, 8.9, 9.5], "optB88-vdW": [10.2, 10.6, 11.0], "RPBE": [10.7, 11.1, 11.3], "range": [2.6, 2.2, 1.8], "range_without_RPBE": [2.1, 1.7, 1.5]}}}, "in_rev-vdW-DF2": {"apart": {"AlHCl*": "Al to 3 Co; Cl to 1 Co", "AlH*": "Al to 3 Co", "Cl*": "Cl to 3 Co"}, "along_the_path": {"before": {"eV_against_the_top_on_the_structures_mesh": 0.0, "parting_Al1–Cl2_Å": 2.3, "bonded": "Al to 3 Co; Cl to 1 Co"}, "top": {"eV_against_the_top_on_the_structures_mesh": 0.0, "parting_Al1–Cl2_Å": 2.36, "bonded": "Al to 3 Co; Cl to 1 Co"}, "after": {"eV_against_the_top_on_the_structures_mesh": -0.22, "parting_Al1–Cl2_Å": 4.01, "bonded": "Al to 3 Co; Cl to 3 Co"}}, "at_the_top": {"bonds_to_the_slab_Å": {"Al1–Co(s)": [2.4, 2.49, 2.57], "Cl2–Co(s)": [2.4]}, "own_bonds_Å": {"Al1–Cl2": 2.36, "Al1–H3": 1.58}, "bader_charge_e": 0.47, "bader_charges_e": {"Al1": 1.82, "Cl2": -0.69, "H3": -0.67}, "work_function_eV": {"clean": 5.21, "with_it": 5.25}, "d_band_centre_of_the_bonded_atoms_when_clean_eV": -1.39, "moment_of_the_cell_μB": {"clean": 106.89, "with_it": 106.12}, "largest_move_of_a_slab_atom_Å": 0.05, "wavenumbers_cm-1": "22i 34 87 126 264 283 351 535 1878", "structure_Å": "Al1 0.00 0.00 2.01; Cl2 -1.92 -1.34 2.32; H3 0.41 0.37 3.50; Co(s) 1.05 -0.73 -0.02; Co(s) -0.23 1.45 0.00; Co(s) -1.49 -0.71 0.05"}}, "run_times": ["a search for a fragment's poses with the learned potential PET-MAD (67 atoms): 115 s on 16 vCPUs (Intel Xeon).", "a search for a step's saddles with the learned potential PET-MAD (67 atoms): 907 s on 16 vCPUs (AMD EPYC).", "rev-vdW-DF2 search for a saddle and its ends in our DFT code, with the learned potential PET-MAD choosing the steps, 2 runs (67 atoms): 1,232 to 1,380 s each on 16 vCPUs (AMD EPYC, Intel Xeon).", "rev-vdW-DF2 relaxation of a slab in our DFT code (64 atoms): 82 s on 16 vCPUs (Intel Xeon).", "rev-vdW-DF2 single point on a slab in our DFT code, with a search for lower electronic states, 3 runs (64 to 67 atoms): 138 to 294 s each on 16 vCPUs (AMD EPYC, Intel Xeon).", "r²SCAN+rVV10 single point on a slab in our DFT code, with a search for lower electronic states, 2 runs (64 to 67 atoms): 241 to 888 s each on 16 vCPUs (AMD EPYC).", "optB88-vdW single point on a slab in our DFT code, with a search for lower electronic states, 2 runs (64 to 67 atoms): 181 to 277 s each on 16 vCPUs (AMD EPYC, Intel Xeon).", "RPBE single point on a slab in our DFT code, with a search for lower electronic states, 2 runs (64 to 67 atoms): 114 to 124 s each on 16 vCPUs (AMD EPYC).", "searches for saddles and their ends with a learned potential, and not DFT (67 atoms): 7 s on one shared H100.", "rev-vdW-DF2 force constants of an adsorbate by finite differences in our DFT code (67 atoms): 758 s on 16 vCPUs (AMD EPYC)."]}